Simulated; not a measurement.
{"formula": "ScZrCo2Al", "space_group": "Imm2", "property": "magnetic ground state among collinear orders", "method": {"name": "r²SCAN", "program": "dft", "known_error": "On metals of V to Ni other than oxides and halides in our tests, it told rightly whether a magnet has a net moment or is an antiferromagnet in 82 of 96, made strong magnets' net moments 14% too large on average, and gave moments to 13 of 22 that have no magnetic order. Its competing phases and elements may have used any of our builds. Put on one zero, their energies agreed within 0.13 meV per atom in nine of ten, but about one magnetic run in fifty ended in another state."}, "notes": ["The moments are spins alone, and a site's is that within a sphere whose radius is about 0.4 of its atom's shortest bond.", "r²SCAN puts the magnetic metals Cr, Fe and Co too low in energy beside many of their compounds, so one that has been made can seem unstable, most of all where that element is among its competing phases.", "Plain r²SCAN's moments in the antiferromagnetic metals that we tested were about right where the measured ones are large, but 1 to 2 μB too high where those are about 2 μB or less. Plain r²SCAN also gives moments, small or large, to many metals that have no magnetic order."], "caution": "Some of these results are doubtful; see the notes after them.", "structure": {"cell": {"a": 4.129, "b": 5.146, "c": 7.513}, "sites": [["Sc", "2a", 0, 0, 0], ["Zr", "2a", 0, 0, 0.4185], ["Co", "4d", 0, 0.2831, 0.7079], ["Al", "2b", 0, 0.5, 0.2075]], "relaxed_in": "r²SCAN", "starting_structure": "a calculated one from the Open Quantum Materials Database"}, "values": {"magnetic_order": "antiferromagnetic", "kind_of_order_is_decided_in_this_method": false, "net_moment_μB_per_formula_unit": 0.0, "site_moments_μB": {"Sc": [0.04, -0.04], "Zr": [0.05, -0.05], "Co": [0.83, -0.83, 0.77, -0.77]}, "list_of_orders": [{"order": "parallel spins", "energy_meV_per_magnetic_atom": 0}, {"order": "the ground state's order (spins opposed in none of the Co–Co pairs at 2.23 Å, all at 2.90 Å, none at 4.10 Å and half at 4.33 Å)", "energy_meV_per_magnetic_atom": 0.6}, {"order": "spins opposed in none of the Co–Co pairs at 2.23 Å, all at 2.90 Å, all at 4.10 Å and half at 4.33 Å", "energy_meV_per_magnetic_atom": 6.2}, {"order": "spins opposed in none of the Co–Co pairs at 2.23 Å, none at 2.90 Å, none at 4.10 Å and all at 4.33 Å", "energy_meV_per_magnetic_atom": 7.4}]}, "ground_state": {"method": "r²SCAN", "program": "dft", "energy_above_hull_meV_per_atom": 70}, "notes_on_the_results": {"notes": ["By their coarse meshes of k-points, the list's energies can be several meV off.", "The magnetic order is undecided, since the lowest states are too close to rank with confidence. One of them has a net moment of 0.4 μB per formula unit, and the values are for another. Spins are parallel out to 2.23 Å, and opposed in all of the Co–Co pairs at 2.91 Å and in none at 4.13 Å. The spins form (011) layers 1.8 to 2.4 Å apart, two up and two down.", "This is the lowest state found from 11 collinear starts. The list's distances and energies, per Co, are from rougher runs with fewer k-points, on the structure relaxed from parallel spins. With the two compared states relaxed and with the full k-points, this state lies 1.3 meV per Co below parallel spins. The list leaves out further states, from +7.5 up."]}}